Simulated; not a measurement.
{"formula": "SnGe3S4", "space_group": "Pm", "property": "second-order optical susceptibility", "method": {"name": "r²SCAN perturbation theory to third order, for the electrons at low frequency with the ions held, on the structure from r²SCAN+rVV10", "program": "The DFT code, with our own scripts for the figures over directions", "known_error": "In our tests on CdTe, ZnGeP₂, GaAs and ZnO, whose gaps in r²SCAN are under 1.5 eV, the largest entries were 1.2, 1.2, 1.35 and 3.2 times those measured with infrared light (ZnO's by Zu et al., arXiv:2304.14532), and a smaller entry was far rougher."}, "notes": ["The response has local fields but no excitons, and keeps r²SCAN's own gap, which is about 1.3 eV on its k-mesh, though a mesh can miss the band edges.", "d is half of χ⁽²⁾, in Voigt's notation with x, y and z along a, b and c. Symmetry, and Kleinman's at low frequency, gives the entries that aren't listed, and all change sign in the inverted crystal.", "A powder's d is Kurtz and Perry's root mean square over orientations, which ignores phase matching. The largest d is a size, without its sign.", "Where a cation has a lone pair, as Pb, Bi and Sn can, r²SCAN can greatly overstate the polar distortion, as it did in PbTiO₃ and Sn₂P₂S₆.", "The values leave out spin–orbit coupling.", "The remaining notes are on the crystal's structure and ground state.", "The gap in r²SCAN+rVV10 is typically 20 to 30% too narrow, by our tests."], "structure": {"cell": {"a": 4.435, "b": 3.693, "c": 10.702, "beta": 90.09}, "sites": [["Sn", "1a", 0, 0, 0], ["Ge", "1a", 0.2444, 0, 0.5053], ["Ge", "1b", 0.5161, 0.5, 0.2643], ["Ge", "1b", 0.7485, 0.5, 0.7528], ["S", "1a", 0.3933, 0, 0.7275], ["S", "1a", 0.8722, 0, 0.2419], ["S", "1b", 0.4016, 0.5, 0.0423], ["S", "1b", 0.8897, 0.5, 0.5353]], "relaxed_in": "r²SCAN+rVV10", "starting_structure": "a calculated one from the Open Quantum Materials Database"}, "values": {"powder_d_pm_per_V": 32.4, "largest_d_with_pump_and_harmonic_polarised_alike_pm_per_V": 53.3, "light_polarised_for_that_d": "at θ = 83° from z and φ = 132° from x", "d_pm_per_V": {"d12": 39.6, "d11": 27.7, "d33": -13.5, "d31": -9.73, "d32": -2.8, "d13": 2.16}, "refractive_indices_for_light_polarised": {"at θ = 75° from z and φ = 180° from x": 3.252, "at θ = 15° from z and φ = 0° from x": 3.396, "along b": 3.429}, "miller_ratio_pm_per_V": 0.03}, "ground_state": {"method": "r²SCAN+rVV10", "program": "dft", "energy_above_hull_meV_per_atom": 27, "magnetic_order": "none"}, "notes_on_the_results": {"notes": ["Miller's ratio is the powder's d over the cube of the mean linear susceptibility. The run bounds its own numerical error at 0.05 pm/V in an entry of d."]}, "run_times": {"this_property": ["r²SCAN DFPT Raman tensors and χ⁽²⁾ with their ground state (8 atoms, 90 k-points, 715-point k-mesh for the density and further k-points of its own for the field's response): 4.2 min on 16 vCPUs (AMD EPYC)."]}}